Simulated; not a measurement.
{"formula": "Fr2BeSe2", "space_group": "C2/m", "property": "electric field gradients and quadrupole couplings", "method": {"name": "r²SCAN+rVV10", "program": "dft", "known_error": "In our tests on 74 crystals, 83 quadrupole couplings of various elements lay typically 10% from the measured ones, and within 25% four times in five, though small ones can be far off."}, "notes": ["The gradients are for atoms at rest. Vzz is the tensor's principal value of largest size. A coupling is the size of eQVzz/h, for the isotope's tabulated quadrupole moment Q (Stone, IAEA, INDC(NDS)-0833, 2021). A site's number counts its element's sites in the structure's order.", "We haven't compared a gradient at Fr1 and Fr2 with measurement, so the known error doesn't cover it.", "The values leave out spin–orbit coupling.", "The remaining notes are on the crystal's structure and ground state.", "Nearly all the compounds of Fr from which the hull is built are copies of like elements' compounds, so a missing competing phase is likelier than usual.", "The gap in r²SCAN+rVV10 is typically 20 to 30% too narrow, by our tests."], "caution": "Some of these results are doubtful; see the notes after them.", "values": {"sites": {"Fr1": {"Vzz_1e21_V_per_m2": 29.4, "asymmetry": 0.81}, "Fr2": {"Vzz_1e21_V_per_m2": -9.13, "asymmetry": 0.8}, "Be": {"Vzz_1e21_V_per_m2": 0.88, "asymmetry": 0.37, "Vzz_axis": "along b", "isotope": "9Be", "quadrupole_coupling_size_MHz": 1.12, "highest_NQR_line_MHz": 0.573}, "Se1": {"Vzz_1e21_V_per_m2": 4.4, "asymmetry": 0.4}, "Se2": {"Vzz_1e21_V_per_m2": -9.02, "asymmetry": 0.67}}}, "structure": {"cell": {"a": 14.245, "b": 7.281, "c": 10.77, "beta": 135.21}, "sites": [["Fr", "4i", 0.0836, 0, 0.4055], ["Fr", "4i", 0.2531, 0, 0.1636], ["Be", "4i", 0.4653, 0, 0.8506], ["Se", "4i", 0.3313, 0, 0.8857], ["Se", "4i", 0.4138, 0, 0.6141]], "relaxed_in": "r²SCAN+rVV10", "starting_structure": "a guess, made by putting other elements into another crystal's structure, with its cell estimated from like compounds, by learned potentials and a fit to DFT's volumes"}, "ground_state": {"method": "r²SCAN+rVV10", "program": "dft", "energy_above_hull_meV_per_atom": 0, "magnetic_order": "none"}, "notes_on_the_results": {"notes": ["Where the asymmetry is near 1, Vzz's sign and axis say little."]}, "run_times": {"this_property": ["r²SCAN+rVV10 single point with electric field gradients (10 atoms, 100 k-points): 29 s on 16 vCPUs (Intel Xeon)."]}}